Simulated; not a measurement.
{"material": "amorphous La₅₆Al₃₀Hf₁₄ oxide", "family": "amorphous high-κ oxides", "design": {"base": "La", "second": "Al", "second_percent": 30, "third": "Hf", "third_percent": 14, "fourth": null, "fourth_percent": 0, "nitrogen": 0}, "nominal_atomic_percent": {"Al": 11.67, "Hf": 5.45, "La": 21.79, "O": 61.09}, "method": "One cell of this glass, which learned potentials quenched from the melt and DFT then relaxed. One cell's values scatter about the glass's. Springs kept the hot anions from pairing. So fast a quench leaves more disorder than a real glass has, and the composition may really crystallise or unmix. VASP then calculated the cells in r²SCAN+rVV10 at one k-point, without spin. A cell counts as relaxed if no force is over 0.15 eV/Å. A learned potential proposes how the ions follow a strain or a field, and directions in which it slides are pinned. That can leave one cell's modulus a fifth too high. The moduli are Voigt's averages, an upper bound. Neighbours are counted within 1.32 times the cation's usual distance to its three nearest anions, and their means are over the cations. The mean bond length averages each kind of bond's median. The formation energy is from the elements' crystals and molecules, whose runs had their own cutoff and k-meshes, with no correction. The electrons' responses are plain r²SCAN's. The spectrum is of independent electrons on a finer mesh, with the empty bands raised by HSE06's shift. Tauc's line is fitted where α is 30,000 to 200,000 per cm, and no gap is given where it ends well below the cells' lowest transitions. The index is at 633 nm, from ε∞ in a finite field, with that spectrum's dispersion.", "check_against_measurements": {"summary": "Against measurements on dense films and bulk glasses of oxides and oxynitrides, this method's mean error, and its root-mean-square error in a change, were: density 1% low and 5% (45 cases); Young's modulus 18% low and 21% (29 cases); index 1% high and 3% (34 cases); dielectric constant κ 3% low and 37% (76 cases); Tauc gap 13% low and 23% (31 cases, and 1 with no value). Over amorphous materials of all sorts, they were 1% high and 2% for 50 bond lengths, and 1% high and 13% for 53 coordination numbers. No formation energy or thermal conductivity was compared.", "properties": {"density": {"bar": "met", "least_change_taken_as_resolved": "12%"}, "Young's modulus": {"bar": "missed, with an error in a change of 21% (23% among films), against a bar of 11% and 64% for predicting no change", "least_change_taken_as_resolved": "26%"}, "refractive index": {"bar": "missed, with an error in a change of 4.1% among films, against a bar of 3.5% and 19% for predicting no change", "least_change_taken_as_resolved": "7%"}, "dielectric constant κ": {"bar": "missed, with an error in a change of 37% (45% among films), against a bar of 15% and 90% for predicting no change", "least_change_taken_as_resolved": "57%"}, "Tauc gap": {"bar": "missed, with an error in a change of 23%, against a bar of 9% and 39% for predicting no change", "least_change_taken_as_resolved": "26%"}, "mean bond length": {"bar": "missed, with an error in a change of 2.7% among films, against a bar of 2% and 22% for predicting no change", "least_change_taken_as_resolved": "4%"}, "mean coordination number": {"bar": "missed, with an error in a change of 13% (15% among films), against a bar of 10% and 69% for predicting no change", "least_change_taken_as_resolved": "17%"}}}, "known_limit": "In the comparison with measurements, five of nine films with much La or Zr had a calculated κ of 1.6 to 1.8 times the measured one, though two of LaLuO₃ had a third too little. So a rise in κ that comes from adding either may not be real.", "atoms_in_the_cell": {"Al": 12, "Hf": 5, "La": 22, "O": 61}, "density_g_per_cm3": 5.979, "youngs_modulus_gpa": 80.92, "mean_coordination": 5.974, "mean_bond_length_angstrom": 2.29, "formation_energy_ev_per_atom": -3.594, "static_dielectric_constant": 21.871, "refractive_index": 1.973, "tauc_gap_ev": 5.579, "bulk_modulus_gpa": 87.524, "shear_modulus_gpa": 30.061, "electronic_dielectric_constant": 3.792, "hse06_gap_between_levels_at_gamma_ev": 5.148, "failures": [], "structure_from_the_learned_potential": {"cubic_cell_side_angstrom": 11.342, "positions_angstrom": {"Al": [[1.073, 0.213, 9.968], [1.363, 6.131, 0.347], [3.283, 9.96, 7.919], [7.146, 4.83, 5.643], [7.171, 2.16, 1.072], [10.641, 5.183, 1.669], [3.599, 0.47, 5.452], [4.779, 4.097, 4.051], [6.396, 9.938, 8.532], [6.755, 7.441, 6.902], [6.799, 8.629, 4.087], [0.986, 1.384, 4.41]], "Hf": [[2.408, 9.404, 0.249], [1.812, 3.126, 10.5], [3.413, 0.994, 2.178], [3.815, 7.475, 2.397], [0.983, 5.246, 7.524]], "La": [[8.578, 7.271, 9.447], [0.159, 1.761, 7.434], [4.626, 0.826, 10.138], [10.227, 8.828, 1.067], [9.334, 10.394, 4.954], [10.811, 0.826, 1.677], [3.85, 3.06, 7.224], [6.386, 4.05, 9.965], [7.209, 5.959, 1.906], [7.546, 1.822, 7.124], [4.052, 4.252, 1.062], [0.405, 8.767, 8.249], [6.306, 1.1, 3.884], [1.422, 9.555, 4.271], [1.492, 4.556, 4.146], [3.846, 6.877, 9.744], [6.625, 9.769, 1.086], [3.78, 6.833, 6.051], [9.188, 3.338, 4.011], [9.046, 11.237, 9.767], [9.913, 6.785, 5.367], [9.842, 3.516, 10.362]], "O": [[7.94, 5.535, 4.226], [7.049, 10.301, 3.556], [8.981, 10.796, 0.723], [6.285, 8.153, 8.471], [8.349, 1.225, 5.073], [8.369, 5.052, 9.657], [3.571, 11.054, 0.643], [4.153, 2.764, 3.067], [0.427, 4.29, 0.576], [0.081, 2.588, 3.53], [4.189, 8.341, 0.509], [2.497, 2.319, 0.936], [10.715, 10.182, 3.016], [2.451, 5.143, 10.671], [1.738, 7.673, 10.682], [0.145, 1.651, 10.764], [1.361, 6.292, 5.764], [4.828, 5.555, 3.015], [0.453, 3.846, 6.193], [10.989, 6.567, 8.143], [8.042, 7.871, 0.616], [9.076, 4.541, 1.384], [8.305, 1.887, 2.377], [5.753, 1.037, 1.345], [7.81, 2.14, 10.768], [0.685, 10.554, 0.148], [8.46, 3.896, 6.307], [3.008, 8.228, 7.84], [1.617, 0.477, 3.016], [6.383, 3.746, 1.095], [2.357, 1.802, 5.454], [3.643, 4.503, 5.305], [2.979, 5.304, 7.909], [2.171, 1.508, 9.152], [9.47, 1.933, 8.475], [6.102, 5.779, 6.731], [5.873, 7.999, 2.691], [5.018, 1.292, 6.016], [10.809, 5.359, 3.415], [6.628, 10.5, 10.205], [7.76, 10.715, 7.727], [3.944, 3.117, 10.2], [11.045, 8.85, 5.839], [11.082, 6.681, 0.878], [4.065, 11.301, 3.826], [8.539, 8.238, 4.171], [5.717, 2.483, 8.387], [2.453, 6.033, 1.831], [3.244, 7.986, 4.197], [5.394, 5.832, 11.067], [11.293, 11.085, 8.668], [11.307, 0.42, 5.417], [2.043, 8.78, 2.075], [4.825, 10.644, 8.27], [2.751, 10.549, 6.349], [10.025, 8.935, 9.877], [0.56, 3.781, 8.956], [2.403, 10.259, 9.496], [5.982, 8.275, 5.595], [6.233, 3.546, 4.816], [8.463, 7.337, 7.061]]}}, "structure_relaxed_by_dft": {"cubic_cell_side_angstrom": 11.338, "positions_angstrom": {"Al": [[1.076, 0.204, 9.977], [1.362, 6.125, 0.346], [3.28, 9.956, 7.919], [7.144, 4.84, 5.628], [7.18, 2.154, 1.065], [10.642, 5.169, 1.674], [3.614, 0.451, 5.451], [4.783, 4.098, 4.044], [6.387, 9.942, 8.516], [6.747, 7.449, 6.896], [6.789, 8.625, 4.083], [0.989, 1.399, 4.413]], "Hf": [[2.423, 9.399, 0.247], [1.82, 3.124, 10.503], [3.412, 0.993, 2.179], [3.814, 7.472, 2.398], [0.977, 5.241, 7.529]], "La": [[8.559, 7.278, 9.447], [0.164, 1.754, 7.435], [4.621, 0.823, 10.142], [10.239, 8.831, 1.03], [9.323, 10.386, 4.948], [10.805, 0.83, 1.685], [3.835, 3.051, 7.192], [6.378, 4.047, 9.955], [7.21, 5.951, 1.869], [7.532, 1.832, 7.109], [4.05, 4.247, 1.068], [0.402, 8.763, 8.246], [6.306, 1.097, 3.869], [1.423, 9.553, 4.266], [1.494, 4.579, 4.152], [3.848, 6.886, 9.762], [6.637, 9.776, 1.084], [3.785, 6.831, 6.064], [9.185, 3.349, 4.002], [9.045, 11.255, 9.76], [9.917, 6.784, 5.382], [9.851, 3.515, 10.352]], "O": [[7.925, 5.544, 4.205], [7.047, 10.299, 3.554], [8.976, 10.804, 0.719], [6.262, 8.154, 8.464], [8.344, 1.229, 5.068], [8.367, 5.07, 9.719], [3.584, 11.048, 0.642], [4.143, 2.76, 3.075], [0.424, 4.281, 0.571], [0.088, 2.605, 3.522], [4.195, 8.336, 0.491], [2.486, 2.311, 0.945], [10.712, 10.17, 3.005], [2.452, 5.126, 10.675], [1.73, 7.66, 10.686], [0.13, 1.637, 10.766], [1.332, 6.292, 5.773], [4.821, 5.556, 3.013], [0.489, 3.82, 6.201], [10.973, 6.567, 8.137], [8.042, 7.866, 0.611], [9.078, 4.508, 1.423], [8.322, 1.879, 2.366], [5.762, 1.031, 1.348], [7.804, 2.135, 10.751], [0.691, 10.548, 0.151], [8.47, 3.917, 6.288], [3.001, 8.223, 7.852], [1.617, 0.482, 3.026], [6.378, 3.733, 1.099], [2.369, 1.783, 5.459], [3.647, 4.509, 5.3], [2.972, 5.293, 7.912], [2.176, 1.498, 9.172], [9.466, 1.943, 8.465], [6.097, 5.784, 6.718], [5.861, 8.002, 2.691], [5.033, 1.285, 6.002], [10.81, 5.381, 3.421], [6.616, 10.492, 10.193], [7.761, 10.716, 7.721], [3.962, 3.107, 10.23], [11.054, 8.855, 5.841], [11.076, 6.668, 0.881], [4.061, 11.28, 3.821], [8.528, 8.232, 4.174], [5.702, 2.509, 8.361], [2.451, 6.023, 1.824], [3.228, 7.953, 4.204], [5.401, 5.827, 11.074], [11.294, 11.076, 8.67], [11.282, 0.449, 5.409], [2.06, 8.778, 2.077], [4.819, 10.657, 8.251], [2.744, 10.538, 6.347], [10.013, 8.937, 9.873], [0.562, 3.774, 8.957], [2.41, 10.253, 9.501], [5.969, 8.291, 5.595], [6.24, 3.545, 4.808], [8.452, 7.345, 7.06]]}}, "run_times": ["melt and quench on the learned potential PET-MAD-S 1.6 (with VASP's single points, to correct its pressure), 6 runs (98 to 103 atoms): 7,008 to 8,843 s each on 4 vCPUs (AMD EPYC).", "r²SCAN+rVV10 relaxation in VASP, 6 runs (98 to 103 atoms): 490 to 2,051 s each on 16 vCPUs (AMD EPYC).", "r²SCAN response to a field in VASP, 4 runs (98 to 103 atoms): 2,110 to 4,389 s each on 16 vCPUs (AMD EPYC).", "r²SCAN+rVV10 force constants in VASP, 4 runs (98 to 103 atoms): 1,146 to 1,860 s each on 16 vCPUs (AMD EPYC).", "r²SCAN+rVV10 elastic constants in VASP, 6 runs (98 to 103 atoms): 1,382 to 3,424 s each on 16 vCPUs (AMD EPYC, Intel Xeon).", "HSE06 levels in VASP, 4 runs (98 to 103 atoms): 311 to 562 s each on 16 vCPUs (AMD EPYC, Intel Xeon).", "r²SCAN optical spectrum in VASP, 4 runs (98 to 103 atoms): 703 to 1,565 s each on 16 vCPUs (AMD EPYC, Intel Xeon).", "r²SCAN response to a field in VASP (again, by damped steps, as the Born charges had missed their sum rule) (98 atoms): 4,381 s on 16 vCPUs (AMD EPYC)."]}